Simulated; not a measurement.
{"formula": "Ca2FeWO6", "space_group": "P2_1/c", "property": "refractive index and optical absorption", "method": {"name": "r²SCAN+U by independent particles, moved to HSE06's gap, without excitons, local fields, phonons or spin–orbit coupling", "program": "dft", "known_error": "We have no test on magnets, and in our tests on 54 other crystals with direct gaps over 1.2 eV, it missed the refractive index measured below the gap by 3% on average."}, "notes": ["Those differ slightly, which adds to the error of any difference between the runs, and can by itself fail a check.", "In a magnet one shift for all transitions is crude, and those within an ion's own shell, which colour many such crystals, are missing. If p, d or f levels of W form a band edge, spin–orbit coupling mixes them, which can brighten a weak or forbidden transition, though not one that parity forbids, and can shrink the spread between polarisations.", "Spin–orbit coupling, which is left out, narrows the band gap by an estimated 0.06 eV, and may move the onsets by as much.", "The onsets share the error of HSE06's gap. In our tests on 44 magnetic insulators of 3d metals, HSE06 missed the measured gap, mostly an edge of absorption, by 0.7 eV on average, and was usually too wide.", "The remaining notes are on the crystal's structure and ground state.", "In our tests on oxides, the gap in r²SCAN with a U missed measured ones by 0.5 eV on average, and was about as often too wide as too narrow.", "r²SCAN+U can choose the wrong magnetic order, or give one to a crystal that really has none."], "caution": "The crystal's structure or ground state is in some doubt; see the notes after the results.", "structure": {"cell": {"a": 5.445, "b": 5.675, "c": 9.448, "beta": 126.05}, "sites": [["Ca", "4e", 0.2629, 0.0599, 0.7473], ["Fe", "2a", 0, 0, 0], ["W", "2d", 0.5, 0, 0.5], ["O", "4e", 0.1588, 0.0317, 0.2576], ["O", "4e", 0.261, 0.6847, 0.0471], ["O", "4e", 0.3723, 0.2181, 0.0528]], "relaxed_in": "r²SCAN+U (U = 2.5 eV on Fe and 3 eV on W)", "starting_structure": "a calculated one from the Materials Project"}, "values": {"refractive_index_at_long_wavelengths": 2.21, "electronic_permittivity": 4.89, "refractive_index_at_589_nm": 2.38, "refractive_index_at_589_nm_by_polarisation": {"at 47° from c": 2.27, "at 11° from a": 2.4, "along b": 2.46}, "birefringence_at_long_wavelengths": 0.082, "birefringence_at_589_nm": 0.184, "abbe_number": null, "onset_of_direct_absorption_at_1_per_μm_eV": 2.32, "onset_above_band_gap_eV": 0.17, "onset_of_direct_absorption_at_10_per_μm_eV": 2.74, "direct_absorption_at_589_nm_per_μm": 0, "efficiency_of_an_ideal_solar_cell_0.5_μm_thick_by_direct_absorption_percent": 13.5}, "ground_state": {"method": "r²SCAN+U", "program": "dft", "energy_above_hull_meV_per_atom": 0, "magnetic_order": "antiferromagnetic"}, "notes_on_the_results": {"notes": ["Every transition is moved up by 0.40 eV, which makes the least direct gap 2.27 eV, as in HSE06. The band gap in HSE06 is 2.15 eV, and without phonons nothing is absorbed between the two.", "The transition across r²SCAN+U's least direct gap is forbidden or nearly so: its Kane energy 2|p|²/m is under 0.01 eV. The first transition at that point whose mean Kane energy is 1 eV or more lies 2.54 eV higher.", "Some polarisation reaches 1 per μm at 2.31 eV, and at 2.51 eV all of them do, a spread of 0.21 eV. The first polarisation lies along b and the last at 56° from c, 90° apart.", "Up to 9 eV, the mean ε₂, smoothed by 0.1 eV, has peaks of 1.8 at 2.8 eV, 2.8 at 4.0 eV and 7.0 at 5.3 eV.", "The mean index rises by 0.2671 from 656 to 486 nm, for an Abbe number of 5.2, which doesn't count, since the crystal absorbs at or near those wavelengths.", "Sunlight (AM1.5G) offers 11.5 mA/cm² above the band gap of 2.15 eV, of which a film 500 nm thick on a mirror, with no reflection at its front, absorbs 7.9 by direct transitions. With only the radiative loss of a perfect absorber with that gap, a film's efficiency would be 13.5%.", "The remaining notes are on the crystal's structure and ground state.", "The lowest calculated mixture of competing phases rests on the fitted energy of Fe, with which that metal's compounds are usually off by 0.1 eV for each of its atoms, and seldom by over 0.3. Alloys and other metal-rich compounds of Fe are left out in r²SCAN+U, and one of them might lower the mixture."]}, "run_times": {"this_property": ["HSE06 single point with band energies (40 atoms, 18 k-points, bands at 8 k-points, spin-polarised): 3.4 min on 32 vCPUs (Intel Xeon).", "PBEsol+U single point (40 atoms, 9 k-points, spin-polarised): 9 s on 16 vCPUs (AMD EPYC).", "PBEsol+U single point (40 atoms, 9 k-points, spin-polarised): 16 s on 4 vCPUs (Intel Xeon 6975P-C).", "PBEsol+U search for the lowest filling of the orbitals (40 atoms, 9 k-points, spin-polarised, light settings): 3.0 min on 4 vCPUs (Intel Xeon 6975P-C).", "HSE06 single point with band energies (40 atoms, 18 k-points, bands at 8 k-points, spin-polarised): 15 min on 32 vCPUs (Intel Xeon).", "r²SCAN+U single point with independent-particle optics (40 atoms, 96 k-points, 359 bands, k·p interpolation between the k-points, spin-polarised): 3.6 min on 16 vCPUs (AMD EPYC).", "r²SCAN+U single point with independent-particle optics (40 atoms, 96 k-points, 1 k-point for the optics, 135 empty bands, spin-polarised): 2.0 min on 16 vCPUs (AMD EPYC).", "Together these used 12 vCPU-hours."]}}